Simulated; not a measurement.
{"formula": "CoNiZn2", "space_group": "P4/mmm", "property": "relaxed structure and formation energy", "method": {"name": "r²SCAN", "program": "dft", "known_error": "On magnetic metals in our tests, it missed measured formation enthalpies by 0.08 eV per atom and volumes by 2% on average. Its competing phases and elements may have used any of our builds. Put on one zero, their energies agreed within 0.13 meV per atom in nine of ten, but about one magnetic run in fifty ended in another state."}, "notes": ["A learned potential took the relaxation's first steps, and DFT finished it. No distortion of lower symmetry was looked for, except any that an order of spins or orbitals brings, so the crystal may be unstable against one.", "The hull is built from a list of measured and predicted phases of these elements, in the same method. Most of those were relaxed by a learned potential and then loosely by DFT, which in a few left the potential's cell as it was.", "In our tests the cohesive energies of 22 transition metals missed by 0.4 eV per atom on average, and a compound carries its elements' errors in proportion.", "The states at the Fermi level are averaged over about 0.1 eV.", "The formation energy is relative to ferromagnetic fcc Co (lower in r²SCAN than its usual form), ferromagnetic fcc Ni and hcp Zn.", "r²SCAN puts the magnetic metals Cr, Fe and Co too low in energy beside many of their compounds, so one that has been made can seem unstable, most of all where that element is among its competing phases. In our tests, the formation energies of CoSb, Co₂P, Zr₂Co, HfCo₂, FeGe, FeSi and Cr₃Si lay about 0.1 to 0.2 eV per atom above measured ones, but those of Pt's alloys with Cr or Fe (CrPt₃, FePt, FePt₃ and Fe₃Pt) lay about as far below.", "r²SCAN can give a metal moments that are too large, or that the real one lacks, and can choose the wrong order."], "caution": "Some of these results are doubtful; see the notes after them.", "values": {"formation_energy_eV_per_atom": -0.087, "energy_above_hull_meV_per_atom": 79, "cohesive_energy_eV_per_atom": 3.17, "band_gap_eV": 0.0, "states_at_fermi_level_per_eV_per_atom": 0.38, "unenhanced_sommerfeld_coefficient_mJ_per_K2_per_mol_of_atoms": 0.89, "density_g_per_cm3": 8.79, "volume_Å3_per_atom": 11.73, "magnetic_order": "antiferromagnetic", "kind_of_order_is_decided_in_this_method": true, "net_moment_μB_per_formula_unit": 0.0, "dimensions_of_bonding": 3, "is_polar": false, "nearest_neighbours_Å": {"Co–Zn": 2.48, "Ni–Zn": 2.48}, "neighbours": {"Co": "8 Zn at 2.48 Å, 4 Ni at 2.84 Å and 2 Co at 2.91 Å", "Ni": "8 Zn at 2.48 Å, 4 Co at 2.84 Å and 2 Ni at 2.91 Å", "Zn": "4 Co at 2.48 Å, 4 Ni at 2.48 Å and 6 Zn (4 at 2.84 and 2 at 2.91 Å)"}, "lowest_mixture_of_other_formulas": [{"formula": "Ni16Zn53", "space_group": "Cmce", "share_of_atoms": 0.466, "formation_energy_eV_per_atom": -0.201, "structure_is_from": "the Materials Project"}, {"formula": "NiZn", "space_group": "P4/mmm", "share_of_atoms": 0.284, "formation_energy_eV_per_atom": -0.254, "structure_is_from": "the Materials Project"}, {"formula": "Co", "share_of_atoms": 0.25}], "energy_above_that_mixture_meV_per_atom": 79}, "structure": {"cell": {"a": 4.016, "c": 2.909}, "sites": [["Co", "1a", 0, 0, 0], ["Ni", "1c", 0.5, 0.5, 0], ["Zn", "2e", 0, 0.5, 0.5]], "relaxed_in": "r²SCAN", "before_relaxation": {"source": "a calculated one from the Alexandria database", "space_group": "P4/mmm", "cell": {"a": 4.042, "c": 2.929}, "sites": [["Co", "1a", 0, 0, 0], ["Ni", "1c", 0.5, 0.5, 0], ["Zn", "2e", 0, 0.5, 0.5]]}}, "notes_on_the_results": {"notes": ["Another structure of this formula, one built by analogy with a form of NiRhZn₂, in space group Fm-3m, lies 8 meV per atom below the crystal. That structure has a formation energy of −0.095 eV per atom and 11.8 Å³ per atom, and is listed with 4 atoms in its primitive cell. On its own mesh of k-points, that structure's gap is zero in r²SCAN.", "A non-collinear magnetic order, of which none was calculated, is likely to be lower."]}, "run_times": {"relaxation_and_ground_state": ["The learned potential PET-OMat, first guess at the structure, which DFT may not use (4 atoms): 9 s on 4 vCPUs (AMD EPYC).", "r²SCAN single point (4 atoms, 180 k-points, spin-polarised): 14 s on 4 vCPUs (AMD EPYC).", "r²SCAN relaxation (4 atoms, 784 k-points, spin-polarised, 5 steps): 17 s on 4 vCPUs (AMD EPYC).", "r²SCAN relaxation, 3 runs (spin-polarised): from 15 s (8 atoms, 420 k-points, 6 steps) to 18 s (4 atoms, 4,536 k-points, 5 steps) on 16 vCPUs (AMD EPYC), summing to 49 s.", "r²SCAN single point, 15 runs (light settings): from 6 s (4 atoms, 648 k-points) to 24 s (16 atoms, 200 k-points, spin-polarised) on 4 vCPUs (AMD EPYC), summing to 2.9 min.", "r²SCAN single point, 2 runs (spin-polarised): 14 s (8 atoms, 864 k-points) and 23 s (16 atoms, 216 k-points, light settings) on 16 vCPUs (AMD EPYC).", "r²SCAN single point with band energies (8 atoms, 864 k-points, bands at 347 k-points, spin-polarised): 22 s on 16 vCPUs (AMD EPYC).", "Together these used 43 vCPU-minutes."]}}